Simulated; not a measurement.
{"formula": "Sr4CuRu3O12", "space_group": "Im-3m", "property": "magnetic ground state among collinear orders", "method": {"name": "r²SCAN", "program": "dft", "known_error": "On oxides and halides that come out as metals without a U in our tests, it told rightly whether a magnet has a net moment or is an antiferromagnet in 25 of 44, and gave moments to 32 of 38 that have no magnetic order. Its competing phases and elements may have used any of our builds. Put on one zero, their energies agreed within 0.13 meV per atom in nine of ten, but about one magnetic run in fifty ended in another state."}, "notes": ["The moments are spins alone, and a site's is that within a sphere whose radius is about 0.4 of its atom's shortest bond. That holds only a third to three quarters of a 4d or 5d ion's spin.", "A label such as O2 counts that element's sites, in the structure's order.", "r²SCAN binds monovalent Cu in oxides too weakly against divalent Cu and the metal, by about 0.1 eV for each Cu atom in our test against measurement. So it makes Cu₂O unstable against CuO and Cu, though the real one is stable.", "Without a U, r²SCAN can turn an insulating oxide or halide with moments into a metal.", "r²SCAN can give a metal moments that are too large, or that the real one lacks, and can choose the wrong order."], "caution": "Some of these results are doubtful; see the notes after them.", "structure": {"cell": {"a": 7.862}, "sites": [["Sr", "8c", 0.25, 0.25, 0.25], ["Cu", "2a", 0, 0, 0], ["Ru", "6b", 0, 0.5, 0.5], ["O", "12d", 0.25, 0, 0.5], ["O", "12e", 0.2567, 0, 0]], "relaxed_in": "r²SCAN", "starting_structure": "a calculated one from the Alexandria database"}, "values": {"magnetic_order": "antiferromagnetic", "kind_of_order_is_decided_in_this_method": true, "net_moment_μB_per_formula_unit": 0.0, "site_moments_μB": {"Cu": [0.67, -0.67], "Ru": [1.22, -1.22], "O2": [0.26, -0.26]}, "list_of_orders": [{"order": "the ground state's order (spins opposed in none of the Cu–Ru pairs at 3.94 Å and all of the Ru–Ru pairs at 3.94 Å)", "energy_meV_per_magnetic_atom": -29}, {"order": "spins opposed in 1/3 of the Cu–Ru pairs at 3.94 Å and 2/3 of the Ru–Ru pairs at 3.94 Å", "energy_meV_per_magnetic_atom": -16.0}, {"order": "spins opposed in 1/3 of the Cu–Ru pairs at 3.94 Å and 1/3 of the Ru–Ru pairs at 3.94 Å", "energy_meV_per_magnetic_atom": -15.3}, {"order": "spins opposed in all of the Cu–Ru pairs at 3.94 Å and all of the Ru–Ru pairs at 3.94 Å", "energy_meV_per_magnetic_atom": -8.8}, {"order": "parallel spins", "energy_meV_per_magnetic_atom": 0}, {"order": "Cu opposed to Ru (spins opposed in all of the Cu–Ru pairs at 3.94 Å and none of the Ru–Ru pairs at 3.94 Å)", "energy_meV_per_magnetic_atom": 25}]}, "ground_state": {"method": "r²SCAN", "program": "dft", "energy_above_hull_meV_per_atom": 32}, "notes_on_the_results": {"notes": ["By their coarse meshes of k-points, the list's energies can be several meV off.", "Spins are opposed in all of the Ru–Ru pairs at 3.93 Å and in all of the Cu–Ru pairs at 5.56 Å. The pairs that O bridges at over 140° are Cu–O–Ru at 3.93 Å (180°), all parallel; and Ru–O–Ru at 3.93 Å (180°), all opposed.", "This is the lowest state found from 17 collinear starts. The list's distances and energies, per Cu or Ru atom, are from rougher runs with fewer k-points, on the structure relaxed from parallel spins. With the two compared states relaxed and with the full k-points, this state lies 29 meV per Cu or Ru atom below parallel spins. The list leaves out further states, from −9.4 up.", "The ground state leaves out spin–orbit coupling, which is strong on Ru, and can change or remove the moments, and with them the order and any gap."]}}